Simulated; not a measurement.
{"formula": "Li6O(PO4)Br", "space_group": "F-43m", "property": "relaxed structure and formation energy", "method": {"name": "r²SCAN", "program": "dft", "known_error": "On oxides and halides in our tests, it missed measured formation enthalpies by 0.07 eV per atom and volumes by 1% on average. Its competing phases and elements may have used any of our builds. Put on one zero, their energies agreed within 0.13 meV per atom in nine of ten, but about one magnetic run in fifty ended in another state."}, "notes": ["A learned potential took the relaxation's first steps, and DFT finished it. No distortion of lower symmetry was looked for, except any that an order of spins or orbitals brings, so the crystal may be unstable against one.", "The hull is built from a list of measured and predicted phases of these elements, in the same method. Most of those were relaxed by a learned potential and then loosely by DFT, which in a few left the potential's cell as it was.", "A label such as O1 counts that element's sites, in the structure's order.", "Our list of phases has no other structure of this formula, so none was compared.", "The gap in r²SCAN is typically 20 to 30% too narrow, by our tests."], "structure": {"cell": {"a": 8.271}, "sites": [["Li", "24f", 0.2329, 0, 0], ["P", "4c", 0.25, 0.25, 0.25], ["O", "4a", 0, 0, 0], ["O", "16e", 0.3579, 0.3579, 0.3579], ["Br", "4d", 0.75, 0.75, 0.75]], "relaxed_in": "r²SCAN", "before_relaxation": {"source": "a calculated one from the Materials Project", "space_group": "F-43m", "cell": {"a": 8.401}, "sites": [["Li", "24f", 0.2319, 0, 0], ["P", "4c", 0.25, 0.25, 0.25], ["O", "4a", 0, 0, 0], ["O", "16e", 0.3574, 0.3574, 0.3574], ["Br", "4d", 0.75, 0.75, 0.75]]}}, "values": {"formation_energy_eV_per_atom": -2.32, "energy_above_hull_meV_per_atom": 0, "cohesive_energy_eV_per_atom": 4.5, "band_gap_eV": 6.16, "gap_is_direct": true, "least_direct_gap_eV": 6.16, "density_g_per_cm3": 2.73, "volume_Å3_per_atom": 10.88, "magnetic_order": "none", "dimensions_of_bonding": 3, "is_polar": false, "nearest_neighbours_Å": {"P–O": 1.55, "Li–O": 1.93, "Li–Br": 2.93}, "neighbours": {"Li": "3 O (1 at 1.93 and 2 at 1.96 Å), 4 Li at 2.72 Å and 2 Br at 2.93 Å [LiO₃Br₂ trigonal bipyramid]", "P": "4 O at 1.55 Å", "O1": "6 Li at 1.93 Å", "O2": "1 P at 1.55 Å and 3 Li at 1.96 Å", "Br": "12 Li at 2.93 Å"}, "shortest_distances_of_other_pairs_Å": {"Li–P": 2.93}, "lowest_mixture_of_other_formulas": [{"formula": "Li3PO4", "space_group": "Pmn2_1", "share_of_atoms": 0.615, "formation_energy_eV_per_atom": -2.588, "structure_is_from": "the Materials Project"}, {"formula": "Li2O", "space_group": "Fm-3m", "share_of_atoms": 0.231, "formation_energy_eV_per_atom": -1.982, "structure_is_from": "the Materials Project"}, {"formula": "LiBr", "space_group": "P6_3mc", "share_of_atoms": 0.154, "formation_energy_eV_per_atom": -1.743, "structure_is_from": "the Materials Project"}], "energy_above_that_mixture_meV_per_atom": -2}, "notes_on_the_results": {"notes": ["Through its 3 O and 2 Br, Li shares edges with 8 Li, and corners with 15 Li (Li–O/Br–Li 90 to 180°) and 2 P. Through its 4 O, P shares corners with 12 Li.", "The formation energy is relative to bcc Li, black P (measured enthalpies usually start from red P or else from white P, which lies higher), O₂ molecules and solid Br₂.", "The LiBr in the mixture lies 7 meV per atom below its usual form, which is in space group Fm-3m (COD 9008664).", "The relaxed crystal is itself among the listed phases, one from the Materials Project, and the Materials Project or the COD lists a sample in its space group.", "No moments survive from a start with parallel spins.", "The band gap is direct, at Γ."]}, "run_times": {"relaxation_and_ground_state": ["r²SCAN single point, 2 runs (13 atoms): 7 s (4×4×4 k-mesh, spin-polarised) and 7 s (7×7×7 k-mesh) on 4 vCPUs (AMD EPYC).", "r²SCAN relaxation (13 atoms, 4×4×4 k-mesh, 4 steps): 4 s on 4 vCPUs (AMD EPYC).", "r²SCAN single point with band energies, 2 runs (13 atoms, 4×4×4 k-mesh): 5 s (bands at 32 k-points) and 5 s (bands at 2 k-points) on 4 vCPUs (AMD EPYC).", "Together these used 1.9 vCPU-minutes."]}}